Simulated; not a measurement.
{"formula": "Na2Al(CO3)(PO4)", "space_group": "P2_1/m", "property": "effective masses", "method": {"name": "r²SCAN without spin–orbit coupling or phonons, as the bare bands' conductivity masses, averaged over each edge's carriers at 300 K", "program": "The DFT code and BoltzTraP2 26.3.1", "known_error": "We have no test on bands as narrow as its holes', whose masses depend strongly on the functional, and whose real carriers often hop as small polarons, while in our tests the electrons' masses of 12 semiconductors were 8% off HSE06's."}, "notes": ["A carrier's mass is the harmonic mean over directions.", "The distance to the next band is the least at one k-point, among the states within 0.1 eV of the edge.", "A density-of-states mass gives the effective density of states at 300 K, and can lie under the conductivity mass where a band isn't parabolic.", "The remaining notes are on the crystal's structure and ground state.", "The gap in r²SCAN is typically 20 to 30% too narrow, by our tests."], "structure": {"cell": {"a": 5.118, "b": 6.324, "c": 8.819, "beta": 91.93}, "sites": [["Na", "4f", 0.231, 0.0074, 0.2755], ["Al", "2e", 0.2161, 0.25, 0.8525], ["C", "2e", 0.2843, 0.25, 0.5881], ["P", "2e", 0.7232, 0.25, 0.0689], ["O", "2e", 0.0532, 0.25, 0.6444], ["O", "2e", 0.3307, 0.25, 0.4508], ["O", "2e", 0.4251, 0.25, 0.0283], ["O", "2e", 0.4679, 0.25, 0.6962], ["O", "2e", 0.8769, 0.25, 0.9216], ["O", "4f", 0.2067, 0.5528, 0.838]], "relaxed_in": "r²SCAN", "starting_structure": "a calculated one from the Materials Project"}, "values": {"electron_mass_mₑ": 0.59, "electron_masses_by_direction_mₑ": {"at 9° from the normal to the bc plane": 0.53, "at 9° from c": 0.6, "along b": 0.65}, "electron_density_of_states_mass_mₑ": 0.58, "effective_density_of_conduction_states_at_300_K_per_cm3": 1.1e+19, "conduction_bottom_at": "Γ", "distance_to_the_next_conduction_band_eV": 1.01, "hole_mass_mₑ": 24, "hole_masses_by_direction_mₑ": {"at 14° from a": 19, "along b": 27, "at 14° from the normal to the ab plane": 29}, "hole_density_of_states_mass_mₑ": 19, "effective_density_of_valence_states_at_300_K_per_cm3": 2e+21, "valence_top_at": "Γ", "distance_to_the_next_valence_band_eV": 0.0}, "ground_state": {"method": "r²SCAN", "program": "dft", "energy_above_hull_meV_per_atom": 8, "magnetic_order": "none"}, "run_times": {"this_property": ["r²SCAN single point with band energies, 5 runs (24 atoms, 36 k-points): from 15 s (bands at 63 k-points) to 24 s (bands at 320 k-points) on 16 vCPUs (Intel Xeon), summing to 95 s.", "r²SCAN single point with band energies (24 atoms, 36 k-points, bands at 1 k-point): 17 s on 4 vCPUs (Intel Xeon).", "BoltzTraP2, band interpolation and Boltzmann transport (24 atoms, 5 bands, 580 irreducible k-points): 5 s on 4 vCPUs (AMD EPYC).", "Together these used 27 vCPU-minutes."]}}